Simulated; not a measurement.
{"step": "Si2Cl6* → SiCl2SiCl3* + Cl*", "covered_by": "Mo*, 24 in the cell, or 19.4 a nm²", "face": "tetragonal MoSi₂(112)", "about": "Part of a network of reactions for the thermal atomic layer deposition of MoSi2 on itself. The slab was cut from the crystal at rev-vdW-DF2's lattice (a = 3.215, c = 7.867 Å), and is 8.3 Å thick, with its lowest 57% of atoms held and Si outermost. In rev-vdW-DF2 it had the lowest surface energy of 19 endings of 9 low-index faces that aren't polar, each in its smallest cell, at chemical potentials midway between those of the film's equilibria with its two neighbouring solids. In rev-vdW-DF2's tests of this slab with Cl, CO and an adatom, a finer k-mesh than the energies' moved an energy of adsorption by up to 0.02 eV (1.8%), a wider cell (where the site was the same) by 0.03 eV (2.3%), and more held layers by 0.09 eV (7.4%), where the percentages are of those energies' mean size. Its outer atoms shift off their symmetric places, in patterns that lie within 0.02 eV a cell of one another. The film is taken to be this form of the crystal, though it may grow in another, or be amorphous.", "method": "Plane-wave PAW DFT in our DFT code. rev-vdW-DF2 made the structures and vibrations, from starts that learned potentials proposed, and r²SCAN+rVV10, optB88-vdW and RPBE are single points on those structures. optB88-vdW is close kin to rev-vdW-DF2, so their agreement shows little. RPBE has no dispersion, so it binds large fragments too weakly, to the slab and to each other. A star marks what is adsorbed. Energies are electronic, with no zero-point energy unless they say so. PET-MAD ran with D3 dispersion. The slab is Mo24Si60, with its lowest 48 atoms held, in a cell of 1.24 nm² by 30 Å, with a dipole correction. Its k-mesh is 2×2 shifted for structures and 3×3 for energies, which are extrapolated from a Gaussian smearing of 0.2 eV. Each energy had a search for lower electronic states. rev-vdW-DF2's also tested for a magnet, and the other methods have spin only where it found one. In a bond or a structure the slab's atoms are marked (s) and the layer's (l), and z is from the slab's highest atom under the layer alone. Atoms count as bonded within 1.22 times the sum of their covalent radii plus 0.1 Å, and hollows of different stacking aren't told apart. Wavenumbers are with the slab held still, so by the reduced mass the stretch of a bond to one of its atoms is too low, by up to about half where that atom is much the lighter. The layer is held still too, so the stretch of a heavy atom's bond to one of its light atoms can be several times too low. The layer serves as the surface. Its atoms stay near their places in the lowest arrangement found in which all touch the slab, and none of the slab's moves by over about 1.8 Å. Each energy is taken against that layer alone. Whatever the equation names is added to the whole layer. Whether such a layer would form, or last at a process's temperature, isn't tested here. Each reactant and product is at its lowest found, in a cell of its own with the whole layer. But Si2Cl6* was sought by landing the free molecule, so a lower form may lie behind a barrier. A path may pass through such a form, and the values still count from the given one.", "the_layer_alone_in_rev-vdW-DF2": {"copies_by_their_bonds": {"Mo to 1 Si": 9, "Mo to 2 Mo and 5 Si": 6, "Mo to 1 Mo and 2 Si": 3, "Mo to 1 Mo and 3 Si": 3, "Mo to 2 Si": 3}, "contacts_of_bonding_length_between_copies": {"Mo–Mo": 73}}, "search": "The learned potential PET-MAD began 18 scans and 40 guesses with the bonds half made, and refined the lowest. DFT tried 3 of its lowest paths, and a lower one may exist. Moves between sites are taken to be faster than the step.", "known_errors": ["Against 15 barriers of small molecules on Ru, Rh, Ir and NiAl, derived from measurements (three are those of functionals that match molecular beams, one of them RPBE), the mean absolute error was 0.41 eV (46% of the mean size) in rev-vdW-DF2, 0.50 (55%) in r²SCAN+rVV10, 0.35 (39%) in optB88-vdW and 0.16 (18%) in RPBE. On average rev-vdW-DF2 put the 7 from the gas 0.56 eV (77%) too low, the 5 splittings on the surface 0.29 eV (31%) too low and the 3 recombinations 0.28 eV (22%) too high. In rev-vdW-DF2, 29 differences between them of over 0.2 eV (0.87 on average) were 58% off, and 86% had the right sign. So rev-vdW-DF2 missed our pass mark (0.2 eV and 25%, with differences under 50% off and 85% right in sign). RPBE met it. Trends between faces are barely tested. No measured case had a halogen, a precursor or a large ligand, or was on Mo or a silicide.", "That check is of clean faces. Among spectators only two values were checked, water's binding among O on Ru and CO's barrier to burning among O on Rh (with 0.44 of a layer, against the measured 0.5), and the mean absolute error was 0.18 eV (20% of the mean size) in rev-vdW-DF2, 0.33 (37%) in r²SCAN+rVV10, 0.18 (21%) in optB88-vdW and 0.27 (30%) in RPBE. These are too few for a pass.", "A lower arrangement may exist. A fragment that is no step's reactant has seldom had such a start.", "Of 161 random states and tops on covered faces, a search twice as long from another seed found one lower by over 0.1 eV for 29 (18%), by 1.12 eV at most, and only a higher one for 25. It found one for 1 of the 2 that had none.", "In 14 random cases with no spin in the narrower cells, VASP's r²SCAN+rVV10 gave the saddles' heights over their two ends within 0.008 eV of this program's on average (1.0% of their mean size), and 0.04 eV at worst."], "outcome": "On the lowest proposed path DFT found no saddle, and its start relaxed straight to the products. The top is no stationary point: DFT relaxed it with its reacting coordinates held where PET-MAD's path was highest, and with springs on any other bond within the adsorbate that was about to part. Its distances from the slab were held too, as a first relaxation slid away from that point or was otherwise unsound.", "top_above_the_free_molecule_eV": {"covered": {"rev-vdW-DF2": -1.93, "r²SCAN+rVV10": -1.97, "optB88-vdW": -2.09, "RPBE": -0.53, "range": "1.56 eV, 96% of their mean size (0.16 eV without RPBE)", "signs": "agree"}, "clean": {"rev-vdW-DF2": -0.27, "r²SCAN+rVV10": -0.15, "optB88-vdW": -0.43, "RPBE": 1.16}}, "in_rev-vdW-DF2": {"apart": {"Cl*": "Cl to 2 Mo"}, "along_the_path": {"top": {"eV_against_the_top_on_the_structures_mesh": 0.0, "parting_Cl1–Si2_Å": 2.59, "bonded": "Cl to 1 Mo (×3)"}, "after": {"eV_against_the_top_on_the_structures_mesh": -4.64, "parting_Cl1–Si2_Å": 4.58, "bonded": "Cl to 2 Mo; Si to 3 Mo; Cl to 1 Mo (×3); Cl to 3 Mo"}}, "at_the_top": {"bonds_to_the_slab_Å": {"Cl1–Mo(l)": [2.54], "Cl4–Mo(l)": [2.49], "Cl6–Mo(l)": [2.58]}, "own_bonds_Å": {"Cl1–Si2": 2.59, "Si2–Cl3": 2.13, "Si2–Cl4": 2.14, "Si2–Si5": 2.56, "Si5–Cl6": 2.32, "Si5–Cl7": 2.12, "Si5–Cl8": 2.06}, "bader_charge_e": -1.19, "bader_charges_e": {"Cl1": -0.6, "Si2": 1.34, "Cl3": -0.69, "Cl4": -0.74, "Si5": 1.64, "Cl6": -0.67, "Cl7": -0.75, "Cl8": -0.72}, "work_function_eV": {"the_layer_alone": 4.26, "with_it": 5.31}, "wavenumbers_cm-1": "67i 23i 21 31 41 44 63 75 88 95 103 121 134 142 167 191 211 225 231 291 423 436 464 531", "structure_Å": "Cl1 0.00 0.00 5.14; Si2 -2.49 0.53 5.61; Cl3 -2.06 0.97 7.64; Cl4 -2.28 2.50 4.80; Si5 -5.01 0.47 6.10; Cl6 -5.38 -1.66 5.25; Cl7 -6.80 1.42 5.48; Cl8 -5.38 0.04 8.08; Mo(l) -0.27 -0.67 2.71; Mo(l) -3.13 2.16 2.48; Mo(l) -5.97 -1.50 2.74"}}, "notes": ["Si2Cl6* has no energy on this layer, as no state was found in which both stay whole.", "On the clean face, the saddle's mode hardly changes the reacting Cl–Si distance, so it's mainly another motion, such as a turn, a slide or an approach to the slab.", "Past the top further bonds part, to give SiCl3SiCl* + 2 Cl*, so the path doesn't end at the equation's products.", "The two faces' tops are bound in unlike ways, so their difference includes a change of path."], "doubts": ["Some of these results are doubtful; see the notes after them."], "notes_on_the_results": {"doubts": ["Cl* moves distant atoms of the slab or the layer by up to 0.88 Å, so its energy may include a change of the face itself."]}, "run_times": ["a search for a fragment's layers with the learned potential PET-MAD (112 atoms): 2,851 s on 16 vCPUs (AMD EPYC).", "anneals by molecular dynamics, and relaxations with a learned potential, and not DFT (108 atoms): 99 s on one shared H100.", "relaxations with a learned potential, and not DFT (108 atoms): 1 s on one shared H100.", "rev-vdW-DF2 relaxation of a slab in our DFT code, 5 runs (108 atoms): 120 to 332 s each on 16 vCPUs (AMD EPYC, Intel Xeon).", "rev-vdW-DF2 single point on a slab in our DFT code, with a search for lower electronic states, 4 runs (108 to 116 atoms): 24 to 963 s each on 16 vCPUs (AMD EPYC, Intel Xeon).", "a search for a fragment's poses with the learned potential PET-MAD (116 atoms): 2,054 s on 16 vCPUs (AMD EPYC).", "a search for a step's saddles with the learned potential PET-MAD (116 atoms): 3,578 s on 16 vCPUs (Intel Xeon).", "rev-vdW-DF2 search for a saddle and its ends in our DFT code, with the learned potential PET-MAD choosing the steps (116 atoms): 5,270 s on 16 vCPUs (Intel Xeon).", "r²SCAN+rVV10 single point on a slab in our DFT code, with a search for lower electronic states, 2 runs (108 to 116 atoms): 282 to 402 s each on 16 vCPUs (AMD EPYC, Intel Xeon).", "optB88-vdW single point on a slab in our DFT code, with a search for lower electronic states, 2 runs (108 to 116 atoms): 53 to 55 s each on 16 vCPUs (AMD EPYC).", "RPBE single point on a slab in our DFT code, with a search for lower electronic states, 2 runs (108 to 116 atoms): 56 to 80 s each on 16 vCPUs (AMD EPYC).", "rev-vdW-DF2 relaxation of a held top in our DFT code, with the learned potential PET-MAD choosing the steps (116 atoms): 659 s on 16 vCPUs (AMD EPYC).", "rev-vdW-DF2 force constants of an adsorbate by finite differences in our DFT code, 2 runs (116 atoms): 445 to 736 s each on 16 vCPUs (AMD EPYC, Intel Xeon)."]}